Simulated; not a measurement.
{"formula": "YCo2B2C", "space_group": "I4/mmm", "property": "altermagnetism and spin splitting", "method": {"name": "r²SCAN", "program": "dft", "known_error": "Its classing of a given order agreed with a second analysis for all 137 antiferromagnets in our tests, so it is as sure as the calculated order and structure."}, "notes": ["The remaining notes are on the crystal's structure and ground state.", "r²SCAN puts the magnetic metals Cr, Fe and Co too low in energy beside many of their compounds, so one that has been made can seem unstable, most of all where that element is among its competing phases.", "r²SCAN can give a metal moments that are too large, or that the real one lacks, and can choose the wrong order."], "values": {"is_altermagnet": false, "largest_spin_moment_within_a_sphere_μB": 1.02}, "structure": {"cell": {"a": 3.494, "c": 10.543}, "sites": [["Y", "2a", 0, 0, 0], ["Co", "4d", 0, 0.5, 0.25], ["B", "4e", 0, 0, 0.3575], ["C", "2b", 0, 0, 0.5]], "relaxed_in": "r²SCAN", "starting_structure": "a calculated one from the Materials Project"}, "ground_state": {"method": "r²SCAN", "program": "dft", "energy_above_hull_meV_per_atom": 31, "magnetic_order": "antiferromagnetic"}, "notes_on_the_results": {"notes": ["In the calculated order, spins are parallel out to 4.94 Å, and opposed in all of the Co–Co pairs at 5.27 Å and in none at 5.53 Å. The real crystal's pattern can be another.", "It isn't an altermagnet, since a translation takes one spin's atoms to the other's, which makes the two spins' bands the same at every k-point. None of the orders that were searched is one."]}}